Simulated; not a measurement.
{"formula": "Ba2YbTaO6", "space_group": "Fm-3m", "property": "formation and cohesive energy", "units": {"formation energy": "eV per atom", "cohesive energy": "eV per atom"}, "notes": ["The measured volume is a single paper's, mostly at room temperature, and other papers' can differ from it by 1 or 2%.", "These energies are for 0 K, without zero-point motion, and without spin–orbit coupling unless their method names it.", "The starting structure is a measured one from the Crystallography Open Database, with 10 atoms in the primitive cell.", "Each ground state has the lowest of a few collinear magnetic orders, which needn't be the real crystal's.", "A method without structure_from relaxed the crystal itself. Its time sums all of its runs on this crystal, with any search of magnetic orders. A method with structure_from starts from that ground state, whose runs its time leaves out, and so does one with relaxed_again_from, which then relaxes the crystal by its own method. Runs on elements and free atoms, which many crystals share, are mostly left out too. Machines differ, so like runs' times can differ severalfold. K-points are counted before symmetry."], "notes_on_several_methods": [{"methods": ["LDA", "BLYP", "PBE", "PBEsol", "revPBE", "RPBE", "PBE+D3", "revPBE+D3"], "note": "The ground state's runs didn't search the filling of the open d or f shell, so a state of lower energy, perhaps with a gap, may have been missed."}, {"methods": ["r²SCAN", "r²SCAN+D3", "r²SCAN+D4", "r²SCAN+rVV10", "r²SCAN+rVV10, corrected for spin–orbit coupling", "r²SCAN, corrected for spin–orbit coupling"], "note": "r²SCAN binds trivalent Yb too weakly, by about 0.6 eV for each Yb atom beyond its usual error, and a compound of divalent Yb too weakly as well, in our tests against measurement. It also puts Yb's filled 4f levels too high, which narrows the gap of a compound of divalent Yb or closes it."}], "calculated": {"the local density approximation": [{"method": "LDA", "program": "dft", "notes": ["Its PAW files were made for PBE, and in tests two programs' LDA formation energies typically differed by 0.01 eV per atom, and by 0.02 in oxides."], "values": {"formation energy": -3.389}, "volume_above_measured_percent": -3.7, "magnetic_order": "ferromagnetic", "vCPU_hours": 4.2, "longest_run": "LDA single point (40 atoms, 64 k-points, spin-polarised, light settings): 7.3 min on 16 vCPUs (Intel Xeon)"}], "GGAs": [{"method": "BLYP", "program": "dft", "values": {"formation energy": -3.141}, "volume_above_measured_percent": 6.2, "magnetic_order": "ferromagnetic, undecided", "vCPU_hours": 4.3, "longest_run": "BLYP single point (20 atoms, 280 k-points, spin-polarised): 5.9 min on 16 vCPUs (AMD EPYC)"}, {"method": "PBE", "program": "dft", "values": {"formation energy": -3.012}, "volume_above_measured_percent": 2.8, "magnetic_order": "ferromagnetic, undecided", "vCPU_hours": 5.3, "longest_run": "PBE single point (20 atoms, 64 k-points, spin-polarised, light settings): 6.0 min on 4 vCPUs (Intel Xeon)"}, {"method": "PBEsol", "program": "dft", "values": {"formation energy": -3.113}, "volume_above_measured_percent": -1.0, "magnetic_order": "ferromagnetic", "vCPU_hours": 50, "longest_run": "PBEsol relaxation (40 atoms, 256 k-points, spin-polarised, 2 steps): 47 min on 32 vCPUs (Intel Xeon)"}, {"method": "revPBE", "program": "dft", "values": {"formation energy": -2.843}, "volume_above_measured_percent": 5.0, "magnetic_order": "antiferromagnetic", "vCPU_hours": 6.8, "longest_run": "revPBE single point with band energies (20 atoms, 280 k-points, bands at 209 k-points, spin-polarised): 12 min on 16 vCPUs (Intel Xeon)"}, {"method": "RPBE", "program": "dft", "values": {"formation energy": -2.825}, "volume_above_measured_percent": 5.8, "magnetic_order": "ferromagnetic", "vCPU_hours": 11, "longest_run": "RPBE relaxation (20 atoms, 256 k-points, spin-polarised, 7 steps): 11 min on 16 vCPUs (AMD EPYC)"}], "GGAs with dispersion forces": [{"method": "PBE+D3", "program": "dft", "values": {"formation energy": -3.106}, "volume_above_measured_percent": 0.9, "magnetic_order": "ferromagnetic", "vCPU_hours": 9.3, "longest_run": "PBE+D3 relaxation (20 atoms, 147 k-points, spin-polarised, 8 steps): 15 min on 16 vCPUs (Intel Xeon)"}, {"method": "revPBE+D3", "program": "dft", "values": {"formation energy": -3.024}, "volume_above_measured_percent": 1.3, "magnetic_order": "antiferromagnetic", "vCPU_hours": 30, "longest_run": "revPBE+D3 relaxation (20 atoms, 140 k-points, spin-polarised, 11 steps): 20 min on 32 vCPUs (Intel Xeon)"}], "meta-GGAs": [{"method": "r²SCAN", "program": "dft", "values": {"formation energy": -3.383, "cohesive energy": 6.49}, "volume_above_measured_percent": 0.3, "magnetic_order": "ferromagnetic", "vCPU_hours": 2.4, "longest_run": "r²SCAN single point (20 atoms, 147 k-points, spin-polarised): 1.8 min on 16 vCPUs (AMD EPYC)"}, {"method": "r²SCAN+D3", "program": "dft", "values": {"formation energy": -3.432}, "volume_above_measured_percent": -0.5, "magnetic_order": "ferromagnetic, undecided", "vCPU_hours": 5.5, "longest_run": "r²SCAN+D3 single point (20 atoms, 256 k-points, spin-polarised): 4.0 min on 16 vCPUs (Intel Xeon)"}, {"method": "r²SCAN+D4", "program": "dft", "values": {"formation energy": -3.432}, "volume_above_measured_percent": -0.2, "magnetic_order": "ferromagnetic", "vCPU_hours": 4.1, "longest_run": "r²SCAN+D4 single point (20 atoms, 147 k-points, spin-polarised): 2.7 min on 16 vCPUs (Intel Xeon)"}, {"method": "r²SCAN+rVV10", "program": "dft", "values": {"formation energy": -3.458, "cohesive energy": 6.67}, "volume_above_measured_percent": -0.6, "magnetic_order": "ferromagnetic, undecided", "vCPU_hours": 3.3, "longest_run": "r²SCAN+rVV10 relaxation (20 atoms, 150 k-points, spin-polarised, 6 steps): 1.7 min on 16 vCPUs (AMD EPYC)"}, {"method": "r²SCAN+rVV10, corrected for spin–orbit coupling", "program": "dft", "structure_from": "r²SCAN+rVV10", "spin_orbit_shift_from": {"formation energy": "r²SCAN+rVV10+SOC"}, "values": {"formation energy": -3.468}, "vCPU_hours": 1.4, "longest_run": "r²SCAN+rVV10+SOC single point with band energies (10 atoms, 108 k-points, with a search for the band edges over many further k-points): 3.1 min on 16 vCPUs (AMD EPYC)"}, {"method": "r²SCAN, corrected for spin–orbit coupling", "program": "dft", "structure_from": "r²SCAN", "spin_orbit_shift_from": {"formation energy": "r²SCAN+SOC"}, "values": {"formation energy": -3.393}, "vCPU_hours": 1.9, "longest_run": "r²SCAN+SOC single point with band energies (10 atoms, 108 k-points, with a search for the band edges over many further k-points): 5.2 min on 16 vCPUs (Intel Xeon)"}], "hybrid functionals": [{"method": "B3LYP", "program": "dft", "values": {"formation energy": -3.386}, "volume_above_measured_percent": 3.1, "magnetic_order": "ferromagnetic, undecided", "vCPU_hours": 16, "longest_run": "B3LYP relaxation (20 atoms, 32 k-points, spin-polarised, 7 steps): 22 min on 16 vCPUs (AMD EPYC)"}, {"method": "HSE06", "program": "dft", "values": {"formation energy": -3.214}, "volume_above_measured_percent": 0.2, "magnetic_order": "ferromagnetic, undecided", "vCPU_hours": 18, "longest_run": "HSE06 single point (20 atoms, 32 k-points, spin-polarised): 21 min on 16 vCPUs (Intel Xeon)"}, {"method": "HSE06+D3", "program": "dft", "values": {"formation energy": -3.342}, "volume_above_measured_percent": -2.3, "magnetic_order": "ferromagnetic", "vCPU_hours": 11, "longest_run": "HSE06+D3 single point (20 atoms, 32 k-points, spin-polarised): 12 min on 16 vCPUs (AMD EPYC)"}, {"method": "HSEsol", "program": "dft", "values": {"formation energy": -3.315}, "volume_above_measured_percent": -2.2, "magnetic_order": "ferromagnetic, undecided", "vCPU_hours": 19, "longest_run": "HSEsol single point (20 atoms, 32 k-points, spin-polarised): 19 min on 16 vCPUs (Intel Xeon)"}, {"method": "PBE0", "program": "dft", "values": {"formation energy": -3.245}, "volume_above_measured_percent": 0.2, "magnetic_order": "ferromagnetic, undecided", "vCPU_hours": 27, "longest_run": "PBE0 relaxation (20 atoms, 32 k-points, spin-polarised, 6 steps): 29 min on 16 vCPUs (AMD EPYC)"}, {"method": "r²SCAN0", "program": "dft", "values": {"formation energy": -3.531}, "volume_above_measured_percent": -0.8, "magnetic_order": "ferromagnetic", "vCPU_hours": 20, "longest_run": "r²SCAN0 relaxation (20 atoms, 32 k-points, spin-polarised, 6 steps): 42 min on 16 vCPUs (AMD EPYC)"}, {"method": "r²SCANh", "program": "dft", "values": {"formation energy": -3.435}, "volume_above_measured_percent": -0.2, "magnetic_order": "ferromagnetic, undecided", "vCPU_hours": 15, "longest_run": "r²SCANh relaxation (20 atoms, 32 k-points, spin-polarised, 6 steps): 16 min on 16 vCPUs (AMD EPYC)"}, {"method": "HSE06, corrected for spin–orbit coupling", "program": "dft", "structure_from": "HSE06", "spin_orbit_shift_from": {"formation energy": "r²SCAN+SOC"}, "values": {"formation energy": -3.226}, "vCPU_hours": 2.3, "longest_run": "r²SCAN+SOC single point with band energies (10 atoms, 108 k-points, bands at 16 k-points): 6.0 min on 16 vCPUs (Intel Xeon)"}]}}